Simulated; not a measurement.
{"property": "capture of carriers at a defect's level", "host": "diamond", "formula": "C", "space_group": "Fd-3m", "defect": "Co on a site of C", "symbol": "Co_C", "level": "(0/-1)", "series": ["Capture at the levels of Co_C in diamond", "Capture at the (0/-1) level of Co_C in diamond, alone and with a neighbouring defect", "Capture at the (0/-1) level of defects on a site of C in diamond", "Capture at the (0/-1) level of Co on a group-IV site, in several hosts"], "method": "Every value is calculated by DFT, and not measured, in our plane-wave PAW DFT code. Each is under its method's name: the screened hybrid HSE06; DD-r²SCAN, which is r²SCAN with a share of 1/ε∞ = 0.173 of unscreened exact exchange; the middle-range hybrid HISS; or plain r²SCAN, whose gap is too narrow. The cell has 216 sites, on r²SCAN's lattice, with a shifted 2×2×2 k-mesh and smooth cutoffs centred on 390 eV (HSE06 and HISS) and 510 eV (DD-r²SCAN and r²SCAN). Each charge's start came from a search of many sites, shapes and spins in r²SCAN and HSE06. HSE06 relaxed those starts. To find two states that a downhill path joins, one charge's structure is then given the other charge and relaxed. Each method relaxed both states at those spins, and followed each along the line through the minima, with closed shells kept unpolarised. Lower electronic states were searched for at both minima's structures, and not at the other points. The points take a looser SCF tolerance than the default, which moved a test's energy by under 0.2 meV. Where the carrier leaves its orbital on the defect, the difference of the two curves is extended as a straight line. Levels have Kumagai and Oba's correction (Phys. Rev. B 89, 195205), and count from that method's own band edges. Cross-sections follow Alkauskas, Yan and Van de Walle (Phys. Rev. B 90, 075202), on each method's anharmonic curves. All take HSE06's electron–phonon coupling with the bands within 26 meV of the edge, uncorrected for the cell's charge, and a point charge's Sommerfeld factor at HSE06's harmonic mean mass. That analysis is by our own code. There is no spin–orbit coupling, dispersion term, vibrational entropy or narrowing of the gap by vibrations.", "lab_check": {"result": "This kind missed most of the marks that were set before it was compared with measurements. Only its levels passed. The figures are HSE06's, mostly for Si, Ge and GaN, and no gate oxide or silicon nitride was checked.", "levels": "Passed in HSE06 and DD-r²SCAN, and missed in the other two. 55 of 57 were found, and missed by 0.13 eV on average (10% of the gap), and by up to 0.67. DD-r²SCAN's missed by 0.13, HISS's by 0.18 and r²SCAN's by 0.28. Differences within a host missed by 0.14 eV, which is 90% of their mean size, though those over 0.2 eV had the right sign in 93% of pairs. The only three in oxides (Ga₂O₃ and ZnO) were all about 0.4 eV too shallow (34 to 71% of their depth). HSE06's gaps of GaN and AlN are 8% too narrow, and the other hybrids' 5 to 16% too wide. Oxides' gaps may be further off.", "relaxation_energies": "Missed. 20 were too large by 0.17 eV on average (53% of the measured mean), as an offset and not a factor, and the other hybrids' were larger still. In GaN about 0.07 eV of that comes from how the measured ones are defined. Changes within a host were good to 28%, and those over 0.1 eV had the right sign in 96% of pairs. Ten phonon energies were 37% too low, largely as they leave out the ions beyond the cell.", "light": "Missed. All 16 energies were too low, by 0.45 eV on average (17%; DD-r²SCAN's missed by 12% and HISS's by 11%) and by up to 1.3 in ZnO, though changes over 0.2 eV within a host all had the right sign. Ten widths in GaN were within 11% on average, but their order was unreliable.", "cross_sections": "Missed badly. 30 of 44 got a value. The 16 that release under three times their relaxation energy were off by a median factor of 10, and by up to 10⁵. The other 14 were off by a median factor of about 6,000, and by up to 10¹⁰ or more, nearly all too low, as were all 7 at attractive centres.", "barriers": "Missed. The cross-sections' own had a value for only 11, which missed by 0.02 eV on average, or as much as their size. Of the 16 classical barriers on the curves, 8 were under 0.1 eV, and the rest were 0.12 to 2.3 eV. So a high barrier or a small cross-section here doesn't show that the real capture is slow."}, "known_error": "A random sample, of 69 levels of 25 defects, was repeated in HSE06 in a cell about twice as large, at one k-point. In gaps over 2 eV the levels moved by 0.3% of the gap on average, the relaxation energies by 1.5% of their mean and the barriers by 5% of theirs. In narrower gaps those were 1.3%, 7% and 27%, the last mostly in a few cases. Cross-sections typically moved under twofold, but at worst by over 10⁵ (in Ge). By the later, fuller set of those repeats, about one in nine distances between the minima, and one in seven Huang–Rhys factors, moved by 10% or more. Searching 26 crossings in all coordinates changed their barriers by about 20% of their mean, and lowered 5 by over 0.1 eV. In a small cell, VASP's HSE06 repeated 172 sums of the two relaxation energies to 0.3% of their mean in the wider gaps, and to 0.5% in the narrower. In one more it ended in another electronic state, and was 55% higher. A barrier that rests on an extended curve is rough. Searching 47 defects again, with three times the random moves, found a state that was over 0.1 eV lower at 5 of their 154 stable charges (3%), all in oxides.", "definitions": "Q is the mass-weighted distance along the straight line from the higher charge's minimum (x = 0) to the lower's (x = 1). A charge's relaxation energy is its energy at the other's structure above its own minimum. Its phonon energy is from the cell's curvature along Q about that minimum, and its Huang–Rhys factor counts the phonons in its relaxation. A barrier on the curves is the least classical energy at which the two states meet, with the carrier at its band's edge. Tunnelling or a crossing off the line can make a real activation energy far lower, and a repulsive centre's field adds to it. Marcus's is (released − λ)²/4λ, for the mean relaxation energy λ, where the two are within twofold. A capture is inverted if it releases more than the final charge's relaxation energy. Light's energies are vertical ones, between the level and that band's edge. They're given where they lie in the gap and both charges keep the carrier on the defect, and don't show that it glows. A width is at half height, for a Gaussian. It takes one vibration along the line for all those in the cell, and so is narrower than they would give wherever soft and stiff ones both take part. A cross-section is for direct capture by many phonons alone, into one final structure, and is the coefficient over √(3kT/m), with the density-of-states mass. It leaves out capture through excited or hydrogen-like states, other vibrations, Auger capture and light, so a real one can be far larger. The carrier is taken to be in its band, though many oxides trap holes by themselves. A host's atom between the sites, with an empty site beside it, has sometimes just swung aside by about 1 Å, with its bonds whole. A small v is a vacancy.", "notes_with_values_in_HSE06_unless_they_name_another_method": ["Some of these results are doubtful; see the notes after them."], "band_gap_eV": {"HSE06": 5.29, "DD-r²SCAN": 5.59, "HISS": 6.02, "r²SCAN": 4.36}, "level_above_valence_band_eV": {"HSE06": 3.26, "DD-r²SCAN": 3.38, "HISS": 3.5, "r²SCAN": 2.96}, "distance_between_the_minima_u½Å": {"HSE06": 0.86, "DD-r²SCAN": 0.85, "HISS": 0.86, "r²SCAN": 0.82}, "longest_move_of_an_atom_Å": {"HSE06": 0.09, "DD-r²SCAN": 0.09, "HISS": 0.09, "r²SCAN": 0.09}, "states": [{"charge": 0, "net_spin_μB": 1, "structure_in_HSE06": "One Co lies on a 4-fold site of C, with 4 C at 1.73 to 1.75 Å.", "relaxation_energy_eV": {"HSE06": 0.23, "DD-r²SCAN": 0.23, "HISS": 0.25, "r²SCAN": 0.21}, "phonon_energy_meV": {"HSE06": 52, "DD-r²SCAN": 53, "HISS": 53, "r²SCAN": 51}, "Huang_Rhys_factor": {"HSE06": 4.5, "DD-r²SCAN": 4.4, "HISS": 4.7, "r²SCAN": 4.0}}, {"charge": -1, "net_spin_μB": 2, "structure_in_HSE06": "One Co lies on a 4-fold site of C, with 4 C at 1.75 to 1.76 Å.", "relaxation_energy_eV": {"HSE06": 0.23, "DD-r²SCAN": 0.24, "HISS": 0.25, "r²SCAN": 0.2}, "phonon_energy_meV": {"HSE06": 53, "DD-r²SCAN": 54, "HISS": 55, "r²SCAN": 51}, "Huang_Rhys_factor": {"HSE06": 4.3, "DD-r²SCAN": 4.5, "HISS": 4.6, "r²SCAN": 3.9}}], "electron_capture": {"reaction": "Co_C(0) + e⁻ → Co_C(-1)", "centre": "neutral", "energy_released_eV": {"HSE06": 2.03, "DD-r²SCAN": 2.21, "HISS": 2.52, "r²SCAN": 1.4}, "barrier_rests_on_an_extended_curve_in": "HSE06, DD-r²SCAN, HISS and r²SCAN", "barrier_on_the_curves_eV": {"HSE06": "over 2.5", "DD-r²SCAN": "over 2.5", "HISS": "over 2.5", "r²SCAN": "1.7 to over 2.5, by where the extension begins"}, "Marcus's_barrier_eV": {"HSE06": "over 2.5", "DD-r²SCAN": "over 2.5", "HISS": "over 2.5", "r²SCAN": 1.77}, "emitted_light_eV": {"HSE06": 1.8, "DD-r²SCAN": 1.97, "HISS": 2.27, "r²SCAN": 1.2}, "its_width_at_0_K_eV": {"DD-r²SCAN": 0.24}, "absorbed_light_that_frees_the_carrier_eV": {"HSE06": 2.26, "DD-r²SCAN": 2.44, "HISS": 2.77, "r²SCAN": 1.61}, "doubts_on_the_cross_section": "In HSE06 the capture releases over three times its relaxation energy, where one vibration gives far too little, and other routes usually take over. The coupling is that of one of several orbitals of nearly the same energy, so the carrier's own may differ.", "direct_multiphonon_cross_section_at_300_K_cm²": {"HSE06": "under 1e-24", "DD-r²SCAN": "under 1e-24", "HISS": "under 1e-24"}, "in_HSE06": {"coupling_eV_per_u½Å": 0.037, "coupling_taken_at": "Co_C(-1)", "Sommerfeld_factor_at_300_K": 1.0}}, "hole_capture": {"reaction": "Co_C(-1) + h⁺ → Co_C(0)", "centre": "attractive", "energy_released_eV": {"HSE06": 3.26, "DD-r²SCAN": 3.38, "HISS": 3.5, "r²SCAN": 2.96}, "barrier_rests_on_an_extended_curve_in": "HSE06, DD-r²SCAN, HISS and r²SCAN", "barrier_on_the_curves_eV": {"HSE06": "over 2.5", "DD-r²SCAN": "over 2.5", "HISS": "over 2.5", "r²SCAN": "over 2.5"}, "Marcus's_barrier_eV": {"HSE06": "over 2.5", "DD-r²SCAN": "over 2.5", "HISS": "over 2.5", "r²SCAN": "over 2.5"}, "emitted_light_eV": {"HSE06": 3.03, "DD-r²SCAN": 3.15, "HISS": 3.25, "r²SCAN": 2.75}, "its_width_at_0_K_eV": {"HSE06": 0.25, "DD-r²SCAN": 0.25, "HISS": 0.26, "r²SCAN": 0.24}, "absorbed_light_that_frees_the_carrier_eV": {"HSE06": 3.49, "DD-r²SCAN": 3.62, "HISS": 3.75, "r²SCAN": 3.16}, "doubts_on_the_cross_section": "In HSE06 the capture releases over three times its relaxation energy, where one vibration gives far too little, and other routes usually take over. The coupling is that of one of several orbitals of nearly the same energy, so the carrier's own may differ. An attractive centre often captures much faster through its hydrogen-like states.", "direct_multiphonon_cross_section_at_300_K_cm²": {"HSE06": "under 1e-24", "DD-r²SCAN": "under 1e-24", "HISS": "under 1e-24", "r²SCAN": "under 1e-24"}, "in_HSE06": {"coupling_eV_per_u½Å": 0.032, "coupling_taken_at": "Co_C(-1)", "Sommerfeld_factor_at_300_K": 16.0}}, "agreement_between_methods": {"the_level_lies": {"in the gap's upper half": "HSE06, DD-r²SCAN, HISS and r²SCAN"}, "the_lower_barrier_on_the_curves_is": {"neither, within 0.05 eV or both too high": "HSE06, DD-r²SCAN and HISS"}, "the_electron's_capture_is": {"inverted": "HSE06, DD-r²SCAN, HISS and r²SCAN"}, "the_hole's_capture_is": {"inverted": "HSE06, DD-r²SCAN, HISS and r²SCAN"}, "range_of_λ_among_the_hybrids_as_percent_of_its_mean": 9}, "atoms_in_HSE06": {"orbital_that_takes_the_carrier": "By Löwdin's projections at x = 0.5 and one k-point, which can make like atoms differ, it has 38% on Co1 (mostly d), 26% on C4 (mostly p), 8% on C2 (mostly p) and 7% on C1 (mostly p), and 2% on the half of the atoms that is furthest from the defect.", "bonds_and_near_distances_that_change_most_Å_from_0_to_-1": ["C6–C1 1.519 → 1.489", "C5–C2 1.518 → 1.488", "C7–C4 1.513 → 1.489", "C8–C4 1.513 → 1.488", "C1–Co1 1.731 → 1.756", "C2–Co1 1.732 → 1.756"], "columns": "atom | place at x = 0, in Å from the defect's middle | move to x = 1, in Å | moments at x = 0 and 1, in μB", "nearest_atoms": ["Co1 | 0.00 0.00 0.00 | -0.04 -0.06 0.04 | 0.56 1.25", "C1 | -1.05 0.88 -1.05 | 0.04 0.03 0.00 | 0.10 0.11", "C2 | 1.05 0.88 1.05 | 0.00 0.03 -0.04 | 0.11 0.11", "C3 | 0.97 -1.08 -0.97 | 0.00 0.02 0.01 | -0.01 -0.02", "C4 | -0.97 -1.08 0.97 | -0.04 -0.07 0.04 | -0.01 0.11", "C5 | 1.81 1.69 0.02 | 0.01 0.02 0.00 | 0.00 0.02", "C6 | -0.02 1.69 -1.81 | 0.00 0.02 -0.01 | 0.00 0.02", "C7 | 0.00 -1.90 1.80 | -0.02 -0.03 0.01 | 0.01 0.02", "C8 | -1.80 -1.90 0.00 | -0.01 -0.02 0.02 | 0.01 0.02"]}, "curves_in_HSE06": {"columns": "x | Q in u½Å | the cell's energy in eV above its own minimum, of Co_C(0) | of Co_C(-1). Brackets mark a point that the curve leaves out, as one charge's electrons are changing their state there or before it, and a dash one that wasn't obtained.", "points": ["-3.36 | -2.88 | 2.557 | –", "-2.43 | -2.08 | 1.387 | –", "-1.59 | -1.36 | 0.599 | –", "-0.77 | -0.66 | 0.142 | (0.372)", "0.00 | 0.00 | 0.000 | (0.229)", "0.25 | 0.21 | 0.015 | 0.136", "0.50 | 0.43 | 0.058 | 0.061", "0.75 | 0.64 | 0.131 | 0.015", "1.00 | 0.86 | 0.232 | 0.000", "1.76 | 1.51 | (0.260) | 0.142", "2.55 | 2.19 | – | 0.603", "3.36 | 2.88 | – | 1.402", "4.21 | 3.61 | – | 2.603"]}, "host_crystal": {"primitive_cell_Å": ["0.0000 1.7799 -1.7799", "-1.7799 -1.7799 0.0000", "0.0000 1.7799 1.7799"], "supercell_matrix": [[-3, 0, 3], [-3, 0, -3], [-3, -6, -3]], "nearest_image_Å": 10.7, "means_over_directions_in_r²SCAN": {"optical_permittivity": 5.78, "static_permittivity": 5.78}, "masses_of_one_band_and_valley_in_HSE06": {"electron": {"density_of_states": 0.48, "harmonic_mean": 0.37}, "hole": {"density_of_states": 0.61, "harmonic_mean": 0.33}}}, "notes_on_the_results": {"notes_with_values_in_HSE06_unless_they_name_another_method": ["In HSE06, HISS and r²SCAN the carrier changes its orbital on the defect between the minima. The curves keep to one orbital, so barriers beyond that change are less sure.", "In r²SCAN the range of the electron's barrier includes an extension from a point at which two orbitals seem to mix, which tends to be too high."]}, "run_times": ["HSE06 relaxation and search for lower electronic states in our DFT code, 3 runs (216 atoms): 34 to 39 s each on one H100.", "HSE06 in our DFT code: both charges' relaxations, the points of both curves, and the searches for lower electronic states (216 atoms): 284 s on one H100.", "HSE06 relaxation of the perfect supercell, and band edges in the primitive cell, in our DFT code (216 atoms): 9 s on one H200.", "HSE06 electron–phonon couplings with the band edges in our DFT code (216 atoms): 148 s on one H100.", "DD-r²SCAN in our DFT code: both charges' relaxations, the points of both curves, and the searches for lower electronic states (216 atoms): 519 s on one H100.", "DD-r²SCAN relaxation of the perfect supercell, and band edges in the primitive cell, in our DFT code (216 atoms): 16 s on one H200.", "HISS in our DFT code: both charges' relaxations, the points of both curves, and the searches for lower electronic states (216 atoms): 417 s on one H100.", "HISS relaxation of the perfect supercell, and band edges in the primitive cell, in our DFT code (216 atoms): 27 s on one H200.", "r²SCAN in our DFT code: both charges' relaxations, the points of both curves, and the searches for lower electronic states (216 atoms): 1,477 s on 32 vCPUs (AMD EPYC 9755).", "r²SCAN relaxation of the perfect supercell, and band edges in the primitive cell, in our DFT code (216 atoms): 22 s on 32 vCPUs (AMD EPYC)."]}